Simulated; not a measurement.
{"formula": "CsSnI3", "space_group": "Pnma", "property": "the gap in a hybrid made for molecules, with unscreened exchange at long range", "method": {"name": "a long-range corrected hybrid, starting from the crystal as relaxed in r²SCAN+rVV10", "program": "dft", "settings": {"hybrid": "CAM-B3LYP"}, "run_in": "CAM-B3LYP", "as_run": ["The DFT code calculated the crystal as relaxed in r²SCAN+rVV10, with no atom moved, in CAM-B3LYP, which has 19% exact exchange at short range and 65% at long range, with parameters fitted to molecules."], "in_general": "CAM-B3LYP (Yanai et al., 2004) and LC-ωPBE (Vydrov and Scuseria, 2006) lack a crystal's screening. Spin–orbit coupling and zero-point motion are left out. Allowing for those, in our tests CAM-B3LYP's gaps were 1 to 3 eV too wide in semiconductors and main-group oxides, and LC-ωPBE's 4 to 5, reaching 5 and 7 with partly filled d shells. CAM-B3LYP was within about 1 eV in alkali halides and alkaline-earth fluorides. The DFT code gives the levels and the moments. Our own scripts find the band edges, taking levels between the k-mesh's points from a like hybrid of shorter range.", "caveats": ["Spin–orbit coupling, which is left out, may narrow this gap. In our tests on 207 iodides, pooled over methods from PBE and r²SCAN to hybrids and G₀W₀, it took 0.2 eV off the gap in the median, and up to 0.5.", "Two forms have this group. This is the yellow one, and the black perovskite is calculated apart."]}, "notes": ["The DFT code calculated the crystal as relaxed in r²SCAN+rVV10, with no atom moved, in CAM-B3LYP, which has 19% exact exchange at short range and 65% at long range, with parameters fitted to molecules."], "values": {"band_gap_by_CAM-B3LYP_in_eV": 5.2}, "structure": {"cell": {"a": 10.393, "b": 4.711, "c": 17.707}, "sites": [["Cs", "4c", 0.0856, 0.25, 0.1694], ["Sn", "4c", 0.3442, 0.25, 0.9383], ["I", "4c", 0.204, 0.25, 0.791], ["I", "4c", 0.3349, 0.25, 0.4993], ["I", "4c", 0.4678, 0.25, 0.1183]], "relaxed_in": "r²SCAN+rVV10", "starting_structure": "a measured one from the Crystallography Open Database"}, "notes_on_the_results": {"notes": ["Band gap (CAM-B3LYP): 5.20 eV, indirect, from a point near k = (0, 0.17, 0) to a point near k = (0.46, 0, 0). The least direct gap is 5.28 eV, at a point near k = (0.34, 0, 0). Spin–orbit coupling, which is left out, may narrow this gap. In our tests on 207 iodides, pooled over methods from PBE and r²SCAN to hybrids and G₀W₀, it took 0.2 eV off the gap in the median, and up to 0.5. r²SCAN+rVV10's own gap is 2.30 eV, and its least direct gap is 2.37 eV. Here k is in the reciprocal axes of the conventional cell."]}, "run_times": {"this_calculation": ["CAM-B3LYP single point (20 atoms, 10 k-points): 1.7 min on 32 vCPUs (AMD EPYC).", "The DFT code, double-range-separated hybrid single point with band energies (20 atoms, 10 k-points, bands at 10 k-points): 3.5 min on 32 vCPUs (AMD EPYC).", "Together these used 2.8 vCPU-hours."]}}